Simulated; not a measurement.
{"formula": "Na2SnSe3", "space_group": "P2_1/c", "property": "relaxed structure and formation energy", "method": {"name": "r²SCAN+rVV10", "program": "dft", "known_error": "On compounds with a large volume per atom in our tests, it missed measured formation enthalpies by 0.06 eV per atom and volumes by 1.7% on average. Its competing phases and elements may have used any of our builds. Put on one zero, their energies agreed within 0.13 meV per atom in nine of ten, but about one magnetic run in fifty ended in another state."}, "notes": ["A learned potential took the relaxation's first steps, and DFT finished it. No distortion of lower symmetry was looked for, except any that an order of spins or orbitals brings, so the crystal may be unstable against one.", "The values with spin–orbit coupling rest on a further run, with no atom moved. All the others leave it out.", "The hull is built from a list of measured and predicted phases of these elements, in the same method. Most of those were relaxed by a learned potential and then loosely by DFT, which in a few left the potential's cell as it was.", "A label such as Na1 counts that element's sites, in the structure's order.", "The formation energy is relative to bcc Na, grey Sn and trigonal Se.", "The gap in r²SCAN+rVV10 is typically 20 to 30% too narrow, by our tests."], "values": {"formation_energy_eV_per_atom": -0.921, "energy_above_hull_meV_per_atom": 28, "cohesive_energy_eV_per_atom": 3.23, "band_gap_eV": 1.8, "gap_is_direct": true, "least_direct_gap_eV": 1.8, "density_g_per_cm3": 4.07, "volume_Å3_per_atom": 27.33, "magnetic_order": "none", "formation_energy_with_spin_orbit_eV_per_atom": -0.919, "band_gap_with_spin_orbit_eV": 1.75, "least_direct_gap_with_spin_orbit_eV": 1.75, "dimensions_of_bonding": 3, "is_polar": false, "nearest_neighbours_Å": {"Sn–Se": 2.49, "Na–Se": 2.92}, "neighbours": {"Na1": "5 Se at 2.97 to 3.12 Å", "Na2": "6 Se at 2.92 to 3.20 Å [NaSe₆ octahedron, angles 79 to 107°]", "Sn": "4 Se at 2.49 to 2.59 Å [SnSe₄, with angles of 94 to 125°]", "Se1": "1 Sn at 2.50 Å and 5 Na at 3.00 to 3.12 Å", "Se2": "1 Sn at 2.49 Å and 4 Na at 2.97 to 3.20 Å", "Se3": "2 Sn at 2.57 and 2.59 Å (106° apart) and 2 Na at 2.92 and 3.11 Å"}, "shortest_distances_of_other_pairs_Å": {"Na–Sn": 3.43, "Na–Na": 3.64}, "lowest_mixture_of_other_formulas": [{"formula": "Na4SnSe4", "space_group": "P-42_1c", "share_of_atoms": 0.75, "formation_energy_eV_per_atom": -1.085, "structure_is_from": "the Materials Project"}, {"formula": "SnSe2", "space_group": "P-3m1", "share_of_atoms": 0.25, "formation_energy_eV_per_atom": -0.443, "structure_is_from": "the Materials Project"}], "energy_above_that_mixture_meV_per_atom": 4}, "measured": ["Measured on Na2SnSe3 (monoclinic): density 3.92 g/cm³ (experimental density).", "Measured on Na2SnSe3 (orthorhombic): density 3.86 g/cm³ (single crystal, calculated from X-ray cell)."], "structure": {"cell": {"a": 7.199, "b": 16.111, "c": 6.136, "beta": 112.83}, "sites": [["Na", "4e", 0.05, 0.165, 0.0113], ["Na", "4e", 0.2621, 0.5253, 0.1769], ["Sn", "4e", 0.4568, 0.1647, 0.6283], ["Se", "4e", 0.089, 0.1446, 0.5328], ["Se", "4e", 0.3011, 0.5508, 0.6787], ["Se", "4e", 0.4836, 0.6814, 0.259]], "relaxed_in": "r²SCAN+rVV10", "before_relaxation": {"source": "a calculated one from the Materials Project", "space_group": "P2_1/c", "cell": {"a": 7.278, "b": 16.269, "c": 6.192, "beta": 112.89}, "sites": [["Na", "4e", 0.0501, 0.1659, 0.013], ["Na", "4e", 0.2649, 0.5264, 0.1744], ["Sn", "4e", 0.4549, 0.1658, 0.6285], ["Se", "4e", 0.0914, 0.1442, 0.5343], ["Se", "4e", 0.3035, 0.5541, 0.6771], ["Se", "4e", 0.4861, 0.6817, 0.2559]]}}, "notes_on_the_results": {"notes": ["Through its 5 Se, Na1 shares edges with 4 Na and 2 Sn, and corners with 8 Na (Na–Se–Na 90 to 164°) and 2 Sn. Through its 6 Se, Na2 shares edges with 5 Na and 2 Sn, and corners with 8 Na (Na–Se–Na 90 to 162°) and 3 Sn. Through its 4 Se, Sn shares edges with 4 Na, and corners with 5 Na and 2 Sn (Sn–Se–Sn 106°).", "The crystal lies 28 meV per atom above another structure of this formula, one built by analogy with a form of Li₂SnS₃, in space group C2/c. That structure has a formation energy of −0.949 eV per atom and 24.1 Å³ per atom, and is listed with 24 atoms in its primitive cell. On its own mesh of k-points, that structure's gap is 1.2 eV in r²SCAN+rVV10.", "No moments survive from a start with parallel spins.", "The band gap is direct, at Γ."]}, "run_times": {"relaxation_and_ground_state": ["r²SCAN+rVV10 single point, 3 runs (24 atoms): from 35 s (10 k-points) to 54 s (60 k-points) on 4 vCPUs (Intel Xeon), summing to 2.1 min.", "r²SCAN+rVV10 relaxation (24 atoms, 16 k-points, 6 steps): 52 s on 4 vCPUs (Intel Xeon Platinum 8488C).", "r²SCAN+rVV10 single point with band energies (24 atoms, 18 k-points, bands at 57 k-points): 20 s on 16 vCPUs (AMD EPYC).", "r²SCAN+rVV10 single point with band energies (24 atoms, 18 k-points, bands at 5 k-points): 30 s on 4 vCPUs (Intel Xeon 6975P-C).", "r²SCAN+rVV10+SOC single point with band energies (24 atoms, 10 k-points, bands at 12 k-points): 28 s on 16 vCPUs (Intel Xeon).", "Together these used 27 vCPU-minutes."]}}